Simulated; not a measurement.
{"series": "The (30-31)[1-210] symmetric tilt boundary in hcp crystals", "what_changes": "the crystal", "about": "These values are gathered from the members' own records, and the series may have further members that aren't given here. A pair of members is compared in the methods that have both. The methods disagree on it if two put it in opposite orders, each by more than any stated margin, and it's otherwise too close to tell if one is within that margin. Signs are counted likewise. A percentage is null where the mean size is within the margin. Agreement between methods doesn't show that they're right.", "quantities": [{"quantity": "the boundary's energy, in J/m²", "methods_and_checks": [{"for": ["Co"], "about": "DFT at 0 K in the DFT code, on the lowest form that a search with potentials found, but for any that was set aside. The parted faces keep the boundary's repeat, with no larger reconstruction, and may keep part of the boundary. This sort missed its lab check, of clean boundaries in metals. The median of three of our higher-energy boundaries stood for a polycrystal. The energies were measured hot, and ours are at 0 K. Works of separation are unchecked."}, {"for": ["Hf", "Os", "Re", "Ru", "Ti", "Zr"], "about": "DFT at 0 K in the DFT code, on the lowest form that a search with potentials found, but for any that was set aside. r²SCAN relaxed it, and PBEsol and RPBE are single points, scaled to their own bulk volumes. The parted faces keep the boundary's repeat, with no larger reconstruction, and may keep part of the boundary. This sort missed its lab check, of clean boundaries in metals. The median of three of our higher-energy boundaries stood for a polycrystal. The energies were measured hot, and ours are at 0 K. Works of separation are unchecked."}], "members": [{"member": "Co"}, {"member": "Hf", "r²SCAN": 0.785, "PBEsol": 0.721, "RPBE": 0.713}, {"member": "Os", "r²SCAN": 2.16, "PBEsol": 2.241, "RPBE": 1.988}, {"member": "Re", "note": "The grains are distorted even in their middles (an atom's neighbours lie up to 0.18 Å from their places), so the two boundaries interact. ", "r²SCAN": 1.528, "PBEsol": 1.621, "RPBE": 1.462}, {"member": "Ru", "note": "Few or none of the search's random starts led straight to this form, so a lower one may well exist. The grains are distorted even in their middles (an atom's neighbours lie up to 0.13 Å from their places), so the two boundaries interact. ", "r²SCAN": 1.729, "PBEsol": 1.833, "RPBE": 1.577}, {"member": "Ti", "note": "In our r²SCAN single points the ω phase lies about 15 meV an atom below hcp, so an ω-like core would be favoured. The grains are distorted even in their middles (an atom's neighbours lie up to 0.13 Å from their places), so the two boundaries interact. ", "r²SCAN": 0.61, "PBEsol": 0.586, "RPBE": 0.589}, {"member": "Zr", "note": "In our r²SCAN single points the ω phase lies about 15 meV an atom below hcp, so an ω-like core would be favoured. Few or none of the search's random starts led straight to this form, so a lower one may well exist. With all its atoms free, the cleaved cell's thin grains or its second boundary changed, and r²SCAN's work of separation was 2.46 J/m². So the half of it around that boundary was held, which can leave the work a few per cent high. The grains are distorted even in their middles (an atom's neighbours lie up to 0.21 Å from their places), so the two boundaries interact. ", "r²SCAN": 0.547, "PBEsol": 0.474, "RPBE": 0.504}]}, {"quantity": "the work of separation, in J/m²", "methods_and_checks": [{"for": ["Co"], "about": "DFT at 0 K in the DFT code, on the lowest form that a search with potentials found, but for any that was set aside. The parted faces keep the boundary's repeat, with no larger reconstruction, and may keep part of the boundary. This sort missed its lab check, of clean boundaries in metals. The median of three of our higher-energy boundaries stood for a polycrystal. The energies were measured hot, and ours are at 0 K. Works of separation are unchecked."}, {"for": ["Hf", "Os", "Re", "Ru", "Ti", "Zr"], "about": "DFT at 0 K in the DFT code, on the lowest form that a search with potentials found, but for any that was set aside. r²SCAN relaxed it, and PBEsol and RPBE are single points, scaled to their own bulk volumes. The parted faces keep the boundary's repeat, with no larger reconstruction, and may keep part of the boundary. This sort missed its lab check, of clean boundaries in metals. The median of three of our higher-energy boundaries stood for a polycrystal. The energies were measured hot, and ours are at 0 K. Works of separation are unchecked."}], "members": [{"member": "Co"}, {"member": "Hf", "r²SCAN": 3.41, "PBEsol": 3.5, "RPBE": 2.91}, {"member": "Os", "r²SCAN": 5.54, "PBEsol": 5.82, "RPBE": 4.72}, {"member": "Re", "note": "The grains are distorted even in their middles (an atom's neighbours lie up to 0.18 Å from their places), so the two boundaries interact. ", "r²SCAN": 5.32, "PBEsol": 5.63, "RPBE": 4.61}, {"member": "Ru", "note": "Few or none of the search's random starts led straight to this form, so a lower one may well exist. The grains are distorted even in their middles (an atom's neighbours lie up to 0.13 Å from their places), so the two boundaries interact. ", "r²SCAN": 4.86, "PBEsol": 5.18, "RPBE": 4.04}, {"member": "Ti", "note": "In our r²SCAN single points the ω phase lies about 15 meV an atom below hcp, so an ω-like core would be favoured. The grains are distorted even in their middles (an atom's neighbours lie up to 0.13 Å from their places), so the two boundaries interact. ", "r²SCAN": 3.6, "PBEsol": 4.02, "RPBE": 3.26}, {"member": "Zr", "note": "In our r²SCAN single points the ω phase lies about 15 meV an atom below hcp, so an ω-like core would be favoured. Few or none of the search's random starts led straight to this form, so a lower one may well exist. With all its atoms free, the cleaved cell's thin grains or its second boundary changed, and r²SCAN's work of separation was 2.46 J/m². So the half of it around that boundary was held, which can leave the work a few per cent high. The grains are distorted even in their middles (an atom's neighbours lie up to 0.21 Å from their places), so the two boundaries interact. ", "r²SCAN": 3.12, "PBEsol": 3.31, "RPBE": 2.72}]}, {"quantity": "the excess volume, in Å³/Å²", "methods_and_checks": [{"for": ["Co"], "about": "DFT at 0 K in the DFT code, on the lowest form that a search with potentials found, but for any that was set aside. The parted faces keep the boundary's repeat, with no larger reconstruction, and may keep part of the boundary. This sort missed its lab check, of clean boundaries in metals. The median of three of our higher-energy boundaries stood for a polycrystal. The energies were measured hot, and ours are at 0 K. Works of separation are unchecked."}, {"for": ["Hf", "Os", "Re", "Ru", "Ti", "Zr"], "about": "DFT at 0 K in the DFT code, on the lowest form that a search with potentials found, but for any that was set aside. r²SCAN relaxed it, and PBEsol and RPBE are single points, scaled to their own bulk volumes. The parted faces keep the boundary's repeat, with no larger reconstruction, and may keep part of the boundary. This sort missed its lab check, of clean boundaries in metals. The median of three of our higher-energy boundaries stood for a polycrystal. The energies were measured hot, and ours are at 0 K. Works of separation are unchecked."}], "members": [{"member": "Co"}, {"member": "Hf", "r²SCAN": 0.18}, {"member": "Os", "r²SCAN": 0.2}, {"member": "Re", "note": "The grains are distorted even in their middles (an atom's neighbours lie up to 0.18 Å from their places), so the two boundaries interact. ", "r²SCAN": 0.17}, {"member": "Ru", "note": "Few or none of the search's random starts led straight to this form, so a lower one may well exist. The grains are distorted even in their middles (an atom's neighbours lie up to 0.13 Å from their places), so the two boundaries interact. ", "r²SCAN": 0.17}, {"member": "Ti", "note": "In our r²SCAN single points the ω phase lies about 15 meV an atom below hcp, so an ω-like core would be favoured. The grains are distorted even in their middles (an atom's neighbours lie up to 0.13 Å from their places), so the two boundaries interact. ", "r²SCAN": 0.16}, {"member": "Zr", "note": "In our r²SCAN single points the ω phase lies about 15 meV an atom below hcp, so an ω-like core would be favoured. Few or none of the search's random starts led straight to this form, so a lower one may well exist. With all its atoms free, the cleaved cell's thin grains or its second boundary changed, and r²SCAN's work of separation was 2.46 J/m². So the half of it around that boundary was held, which can leave the work a few per cent high. The grains are distorted even in their middles (an atom's neighbours lie up to 0.21 Å from their places), so the two boundaries interact. ", "r²SCAN": 0.06}]}]}